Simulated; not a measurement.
{"formula": "Ba3SbN", "space_group": "P6_3/mmc", "property": "point defect", "of": {"defect": "interstitial Sb"}, "method": {"name": "r²SCAN+rVV10 supercell at one k-point, searched from several starting structures in PBEsol, relaxed in VASP, given its energies by single points in our DFT code, corrected for its size, and set against HSE06's band edges", "program": "VASP 6.6.1 for the supercells' structures, with our DFT code for their energies, our DFT code for the band edges and the permittivity, and pydefect 0.10.1 for the correction", "known_error": "This sort of defect wasn't checked systematically, but donors' levels deeper than 0.1 eV were 0.4 eV from measured ones on average, and anion vacancies' 0.6 eV; formation energies were 0.5 eV off for Schottky and Frenkel pairs, nearly all in halides, and a like calculation of neutral oxygen vacancies was 0.8 eV off. All those tests but the oxygen vacancies' had VASP's energies for the supercells, and not our DFT code's. The cells weren't relaxed again in our DFT code, which would usually change the energies only slightly."}, "notes": ["Charges from +3 to −3 were calculated, in a supercell of 50 atoms whose images lie 10.0 Å apart. There, at one mean-value k-point, away from Γ, VASP relaxed 32 defect structures with PBEsol, and then, with r²SCAN+rVV10, the best at each charge that the defect held. A relaxation stops, often at its first step in the second functional, once it is predicted to gain under 4 meV more in the first or 8 meV in the second, and that gain is counted. One that runs out of steps may have up to 50 meV left. The size correction (after Kumagai and Oba) uses a static permittivity of 25 to 49 by axis.", "N₂ is taken as no richer than at 1000 K and 1 bar, and all else is at 0 K.", "The remaining notes are on the crystal's structure and ground state.", "Without spin–orbit coupling, a narrow gap in r²SCAN+rVV10 of a compound of Sb, Te, Hg or Tl can be too wide as well as too narrow."], "caution": "Some of these results are doubtful; see the notes after them.", "values": {"host_band_gap_eV": 1.43, "stable_charges": [2, 1, -1], "transition_levels": [{"charges": "+2/+1", "above_valence_band_eV": 0.08, "below_conduction_band_eV": 1.35}, {"charges": "+1/-1", "above_valence_band_eV": 0.41, "below_conduction_band_eV": 1.03}], "formation_energy_with_fermi_level_at_valence_band_top_eV": {"+3": 2.92, "+2": 2.83, "+1": 2.91, "-1": 3.73}, "formation_energy_with_fermi_level_in_mid_gap_eV": 3.01, "growth_for_these_energies": {"favours_the_defect": "most", "chemical_potentials_from_elements_at_0_K_eV": {"Sb": -1.86}, "in_equilibrium_with": ["N₂ gas at 1000 K and 1 bar", "solid Ba₃Sb₂ from our own calculations"]}, "opposite_growth": {"chemical_potentials_from_elements_at_0_K_eV": {"Sb": -3.74}, "in_equilibrium_with": ["solid Ba₃N from the Materials Project"], "adds_to_formation_energy_eV": 1.88}, "unpaired_electrons": {"+2": 1, "+1": 0, "-1": 0}}, "structure": {"cell": {"a": 7.529, "c": 6.627}, "sites": [["Ba", "6h", 0.8396, 0.6792, 0.25], ["Sb", "2c", "1/3", "2/3", 0.25], ["N", "2a", 0, 0, 0]], "relaxed_in": "r²SCAN+rVV10", "starting_structure": "a calculated one from the Materials Project"}, "ground_state": {"method": "r²SCAN+rVV10", "program": "our DFT code", "energy_above_hull_meV_per_atom": 0, "magnetic_order": "none"}, "notes_on_the_results": {"notes": ["Aligned by the mean electrostatic potential, HSE06's valence-band top lies 0.28 eV below r²SCAN+rVV10's, and its conduction-band bottom 0.24 eV above r²SCAN+rVV10's, whose gap is 0.92 eV with the supercell's settings. These values leave out spin–orbit coupling, which narrows the ground state's gap by 0.09 eV. Unless it is said below, a deep level stays put while those edges move, so its depth changes by that edge's shift.", "The formation energies and levels are from single points in our DFT code with r²SCAN+rVV10, at the same k-point, on the structures that VASP relaxed: the perfect cell's and the defect's at charges of +3, +2, +1, 0 and −1. The elements' energies are our DFT code's too, as the chemical potentials are. The structures, the spins and the orbitals that decide which states count are VASP's. So are r²SCAN's own gap and band edges above.", "The level (+1/−1) takes more than one electron at once (negative U), and there the charge 0 lies 0.40 eV higher by a hydrogen-like estimate.", "At a charge of −1, it has 1 Sb at 2.70 Å and 1 Ba at 3.29 Å, and one Sb atom has moved 1.1 Å away from it. At a charge of +1, it has 1 N at 2.09 Å, and one N atom has moved 1.1 Å towards it. At a charge of +2, with one unpaired electron and 55% of the atoms' spin on three Sb, it has 1 N at 2.06 Å, and one N atom has moved 1.1 Å towards it.", "From its element at 0 K, whatever else that would form, it costs 1.86 eV less.", "That near the valence-band top, and at so high a charge, (+2/+1) may not lie in the gap at all, given the error of the correction for the cell's size.", "At a charge of +3, where it isn't stable, the last carriers may be the band's own, which only so small a cell holds near the defect. The level (+2/+1) lies inside r²SCAN's own valence band, and would leave the gap if it moved with that edge to HSE06's. Each charge's spin was chosen at a k-point that splits degenerate levels, and in PBEsol unless another came close there, so a higher one may be the true one. Only its likeliest places were calculated, so a lower one may have been missed. Only the nearest neighbours are listed, so longer bonds may be left out.", "The remaining notes are on the crystal's structure and ground state.", "Learned potentials relaxed some other structures of this formula and put them higher, and DFT didn't calculate them, so one may still be lower."]}, "run_times": {"this_property": ["Our DFT code, r²SCAN single point, 2 runs (10 atoms): 8 s (36 k-points) and 11 s (150 k-points) on 4 vCPUs.", "Our DFT code, r²SCAN single point with band energies, 2 runs (10 atoms, 36 k-points): 10 s (bands at 3 k-points) and 16 s (bands at 40 k-points) on 4 vCPUs (AMD EPYC).", "Our DFT code, HSE06 single point with band energies (10 atoms, 4×4×4 k-mesh, bands at 2 k-points): 89 s on 16 vCPUs (AMD EPYC).", "Our DFT code, r²SCAN single point with band energies (10 atoms, 80 k-points, bands at 4 k-points): 9 s on 4 vCPUs (AMD EPYC).", "Our DFT code, r²SCAN DFPT Γ-point phonons, permittivity and Born charges with their ground state (10 atoms, 80 k-points, 252-point k-mesh for the density and further k-points of its own for the field's response): 62 s on 16 vCPUs (AMD EPYC).", "pydefect, finite-size charge corrections, 34 runs: 2 to 3 s each on 4 vCPUs, summing to 71 s.", "Our DFT code, r²SCAN+rVV10 single point, 6 runs (1 k-point): from 17 s (50 atoms) to 64 s (51 atoms, spin-polarised, charged cell) on 4 vCPUs (Intel Xeon), summing to 3.9 min.", "Our DFT code, r²SCAN+rVV10 single point with band energies (10 atoms, 80 k-points, bands at 4 k-points): 8 s on 4 vCPUs (Intel Xeon).", "Its runs, timed or not, include those on the perfect crystal, and any on an element, but not those behind its hull of competing phases."]}}